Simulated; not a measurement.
{"fragment": "HCN", "formula": "CHN", "face": "Ti₅Si₃(0001)", "about": "Part of a network of reactions for the thermal atomic layer deposition of Ti5Si3 on itself. The slab was cut from the crystal at rev-vdW-DF2's lattice (a = 7.444, c = 5.105 Å), and is 7.7 Å thick, with its lowest 53% of atoms held and Si and Ti outermost. In rev-vdW-DF2 it had the lowest surface energy of 13 endings of 3 low-index faces that aren't polar, each in its smallest cell, at chemical potentials midway between those of the film's equilibria with its two neighbouring solids. It's a magnet in rev-vdW-DF2, with up to 0.3 μB on an atom, and the learned potentials that proposed its structures take no spin. In rev-vdW-DF2's tests of this slab with Cl, CO and an adatom, a finer k-mesh than the energies' moved an energy of adsorption by up to 0.005 eV (0.2%), and more held layers by 0.08 eV (3.8%), where the percentages are of those energies' mean size. The moments lie in the slab's held underside, and the calculated crystal has none. They vary by a few μB a cell with the method and the k-mesh, at little cost in energy. r²SCAN+rVV10 would make the clean slab a stronger magnet, and 10 meV an atom lower than without spin, but that state isn't used.", "method": "Plane-wave PAW DFT. rev-vdW-DF2 made the structures and vibrations, from starts that learned potentials proposed, and r²SCAN+rVV10, optB88-vdW and RPBE are single points on those structures. optB88-vdW is close kin to rev-vdW-DF2, so their agreement shows little, and RPBE has no dispersion, so it binds large fragments too weakly. A star marks what is adsorbed. Each fragment is alone in its cell on a clean face, where a film that grows is crowded and rough. Energies are electronic, with no zero-point energy unless they say so. The slab is Ti54Si36, with its lowest 48 atoms held, in a cell of 1.44 nm² by 22.5 Å, with a dipole correction. Its k-mesh is 2×2 shifted for structures and 3×3 shifted for energies, which are extrapolated from a Gaussian smearing of 0.2 eV. Each energy had a search for lower electronic states. rev-vdW-DF2's also tested for a magnet, and the other methods have spin only where it found one. Free molecules and solids were relaxed in rev-vdW-DF2 too, in cells and meshes of their own, and each method has one cutoff for them and the slab. Atoms count as bonded within 1.22 times the sum of their covalent radii plus 0.1 Å, and hollows of different stacking aren't told apart. Wavenumbers are with the slab held still, so by the reduced mass the stretch of a bond to one of its atoms is too low, by up to about half where that atom is much the lighter.", "search": "The learned potential PET-MAD relaxed 40 starts, which were made by docking it at random sites. It then tried 16 changes to the lowest. Another learned potential relaxed 96 more starts. DFT relaxed 2 of the proposed structures.", "known_errors": ["Against 9 binding energies of H, O and small molecules on Ru, Rh and Ir, derived from measurements, the mean absolute error was 0.33 eV (29% of the mean size) in rev-vdW-DF2, 0.49 (43%) in r²SCAN+rVV10, 0.33 (29%) in optB88-vdW and 0.29 (25%) in RPBE. In rev-vdW-DF2, all of them were too strong. RPBE's error is mostly that of NH₃ and two alkanes, which it binds too weakly or not at all. In rev-vdW-DF2, 7 differences between them of over 0.2 eV (0.61 on average) were 25% off, and 100% had the right sign. So rev-vdW-DF2 missed our pass mark (0.2 eV and 25%, with differences under 50% off and 85% right in sign). Trends between faces are barely tested. No measured case had a halogen, a precursor or a large ligand, or was on Mo or a compound.", "A random 75 early fragments were searched again, about three times as hard and from another seed. In rev-vdW-DF2 that found a state over 0.1 eV lower (3% of a mean formation energy) in 6 of them, by at most 0.8 eV. The larger ones among them had had about 50 to 65 starts on PET-MAD, where later ones have 112."], "first_starts_that_became_something_else_on_PET-MAD": {"CN* + H*": 3}, "adsorption_energy_eV": {"reaction": "HCN(g) → HCN*", "rev-vdW-DF2": -4.2, "r²SCAN+rVV10": -4.42, "optB88-vdW": -4.06, "RPBE": -3.23, "range": "1.19 eV, 30% of their mean size (0.36 eV without RPBE)", "signs": "agree"}, "formation_energy_eV": {"reaction": "CH4(g) + NH3(g) → HCN* + 3 H2(g)", "rev-vdW-DF2": -0.99, "r²SCAN+rVV10": -0.84, "optB88-vdW": -0.97, "RPBE": -0.03, "range": "0.96 eV, 136% of their mean size (0.15 eV without RPBE)", "signs": "too near zero to tell"}, "desorption": {"about": "Whole, by detailed balance with an ideal gas, assuming that every collision sticks with no barrier, on 15 sites a nm². It may react sooner. The adsorbate's atoms vibrate harmonically on a rigid slab, with imaginary modes and those under 50 cm⁻¹ raised to that, which understates the entropy of what is loosely bound.", "°C": [200, 300, 400], "rev-vdW-DF2_zero_point_change_on_adsorbing_eV": 0.07, "free_energy_of_adsorption_at_10_Pa_eV": {"rev-vdW-DF2": [-2.91, -2.65, -2.39], "r²SCAN+rVV10": [-3.14, -2.87, -2.61], "optB88-vdW": [-2.78, -2.51, -2.25], "RPBE": [-1.94, -1.68, -1.41]}, "log10_rate_constant_per_s": {"rev-vdW-DF2": [-26.9, -19.2, -13.8], "r²SCAN+rVV10": [-29.2, -21.1, -15.4], "optB88-vdW": [-25.4, -17.9, -12.7], "RPBE": [-16.5, -10.6, -6.5], "range": [12.7, 10.5, 8.9], "range_without_RPBE": [3.8, 3.2, 2.7]}}, "in_rev-vdW-DF2": {"bonded": "C to 1 Si and 2 Ti; N to 3 Ti", "bonds_to_the_slab_Å": {"C1–Si(s)": [1.98], "C1–Ti(s)": [2.21, 2.21], "N3–Ti(s)": [1.91, 2.1, 2.1]}, "own_bonds_Å": {"C1–H2": 1.1, "C1–N3": 1.38}, "bader_charge_e": -1.84, "bader_charges_e": {"C1": -0.51, "H2": 0.06, "N3": -1.39}, "work_function_eV": {"clean": 4.54, "with_it": 4.45}, "d_band_centre_of_the_bonded_atoms_when_clean_eV": 0.95, "moment_of_the_cell_μB": {"clean": 2.07, "with_it": 1.41}, "largest_move_of_a_slab_atom_Å": 0.29, "wavenumbers_cm-1": "343 365 426 431 559 708 1121 1179 2979", "poses_and_their_eV_above_it_on_the_structures_mesh": [["C to 1 Si and 2 Ti; N to 3 Ti", 0.0], ["C to 3 Ti; N to 1 Si and 2 Ti", 0.68]], "structure_Å": "C1 0.00 0.00 1.27; H2 0.00 0.24 2.34; N3 0.00 -1.32 0.87; Ti(s) -1.60 -0.46 -0.18; Ti(s) 1.60 -0.46 -0.18; Si(s) 0.00 1.52 0.01; Ti(s) 0.00 -2.95 -0.14"}, "doubts": ["Some of these results are doubtful; see the notes after them."], "notes_on_the_results": {"doubts": ["It has no spin in r²SCAN+rVV10, which would make the slab a stronger magnet. Its energy includes rev-vdW-DF2's change with spin less the clean slab's, of -0.01 eV.", "It had the program's warning on its electronic state: unconfirmed state."]}, "run_times": ["a search for a fragment's poses with the learned potential PET-MAD (93 atoms): 252 s on 16 vCPUs (AMD EPYC).", "relaxations with a learned potential, and not DFT (93 atoms): 11 s on one shared H100.", "rev-vdW-DF2 relaxation of a slab, 3 runs (90 to 93 atoms): 360 to 1,292 s each on 16 vCPUs (AMD EPYC, Intel Xeon).", "rev-vdW-DF2 single point on a slab, with a search for lower electronic states, 5 runs (90 to 93 atoms): 94 to 2,754 s each on 16 vCPUs (AMD EPYC, Intel Xeon).", "r²SCAN+rVV10 single point on a slab, with a search for lower electronic states, 2 runs (90 to 93 atoms): 187 to 197 s each on 16 vCPUs (AMD EPYC).", "optB88-vdW single point on a slab, with a search for lower electronic states, 2 runs (90 to 93 atoms): 1,188 to 1,603 s each on 16 vCPUs (Intel Xeon).", "RPBE single point on a slab, with a search for lower electronic states, 2 runs (90 to 93 atoms): 799 to 1,319 s each on 16 vCPUs (AMD EPYC).", "rev-vdW-DF2 force constants of an adsorbate by finite differences in the DFT code (93 atoms): 2,448 s on 16 vCPUs (Intel Xeon)."]}